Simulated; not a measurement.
{"formula": "NaGe3P3", "space_group": "Pmc2_1", "property": "the band gap in LAK, TASK, mTASK or HLE17, semilocal stand-ins for a hybrid", "method": {"name": "a meta-GGA made for gaps, starting from the crystal as relaxed in r²SCAN", "program": "VASP 6.6.1", "settings": {"functional": "HLE17"}, "run_in": "HLE17", "in_general": "Each meta-GGA is self-consistent on the ground state's structure and magnetic order, without spin–orbit coupling. Against measured gaps, our mean signed errors for s–p semiconductors and for insulators over 4.5 eV were: TASK +0.1 and −0.5 eV, mTASK +0.4 and +0.5, LAK −0.2 and −2.4, HLE17 −0.3 and −1.7, and r²SCAN −0.6 and −2.5. All were low for oxides with empty d shells, and TASK averaged −0.7 in oxides and fluorides. VASP gives the levels, and our own scripts find the band edges. Any check in GPAW calls Libxc through a wrapper of our own for LAK and HLE17, and makes some of its PAW files afresh.", "caveats": ["HLE17's authors scaled its exchange and correlation empirically, partly to match semiconductors' measured band gaps, and this crystal may have been among those used."]}, "structure": {"cell": {"a": 3.63, "b": 8.412, "c": 10.444}, "sites": [["Na", "2a", 0, 0.1345, 0], ["Ge", "2a", 0, 0.2053, 0.2854], ["Ge", "2a", 0, 0.502, 0.8508], ["Ge", "2b", 0.5, 0.317, 0.5853], ["P", "2a", 0, 0.2725, 0.7209], ["P", "2b", 0.5, 0.129, 0.4226], ["P", "2b", 0.5, 0.434, 0.9875]], "relaxed_in": "r²SCAN", "starting_structure": "a measured one from the Crystallography Open Database"}, "values": {"band_gap_in_HLE17_in_eV": 1.67, "excess_of_the_least_direct_gap_over_the_band_gap_in_HLE17_in_eV": 0.3}, "notes_on_the_results": {"notes": ["Band gap in HLE17, by VASP, on the structure that r²SCAN gave: 1.67 eV, indirect, from a point near k = (0, 0, 0.44) to the zone-boundary point k = (0.5, 0, 0). The least direct gap is 1.98 eV, at a point near k = (0, 0, 0.44). Here k is in the reciprocal axes of the conventional cell.", "Band gap in r²SCAN itself, by our DFT code in the ground state: 1.39 eV, indirect, from the zone-boundary point k = (0, 0.5, 0) to the zone-boundary point k = (0.5, 0, 0)."]}, "run_times": {"this_calculation": ["VASP, HLE17 ground state and band-edge search (14 atoms, 32 k-points): 11 min on 16 vCPUs (AMD EPYC)."]}}